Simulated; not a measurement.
{"series": "Exchange of hydroxide, oxide or water for H₃PO₄, to give M(V) with 2 × phosphate, at a net charge of 0", "what_changes": "the element M", "about": "These values are gathered from the members' own records, and the series may have further members that aren't given here. A pair of members is compared in the methods that have both. The methods disagree on it if two put it in opposite orders, each by more than any stated margin, and it's otherwise too close to tell if one is within that margin. Signs are counted likewise. A percentage is null where the mean size is within the margin. Agreement between methods doesn't show that they're right.", "quantities": [{"quantity": "log₁₀ K of exchange, with 12 outer waters", "methods_and_checks": ["Single points in def2-TZVPD and SMD water, with any CCSD(T) in a local approximation (DLPNO) and near its basis limit, on B3LYP-D4's structures and vibrations of the lowest forms that a learned potential proposed, at 25 °C. Any CCSD(T) has ωB97M-V's outer waters. All methods share their arrangements, which scatter by about 6 kJ/mol a solute, so small differences between members may be chance. We found too few measured constants of this sort to check it. As a rough guide, this is the check of our binding constants. Against 553 binding constants that were measured, or follow from measured constants, ωB97M-V's values with 12 outer waters were 2.5 powers of ten off on average (50% of their mean size), with a mean error of +1.8."], "members": [{"member": "Nb", "note": "[NbO(H₂PO₄)(OH)₂(H₂O)₂] + H₃PO₄ ⇌ [NbO(H₂PO₄)₂(OH)(H₂O)₂] + H₂O.", "ωB97M-V": 3.2, "PBE0-D3(BJ)": 3.8, "r²SCAN-D4": 2.3}, {"member": "Ta", "note": "[Ta(HPO₄)(OH)₃(H₂O)₂] + H₃PO₄ ⇌ [Ta(H₂PO₄)₂(OH)₃(H₂O)] + H₂O.", "ωB97M-V": -1.2, "PBE0-D3(BJ)": -1.6, "r²SCAN-D4": -3.2}], "agreement": {"margin": 0.5, "all methods": {"on_each_member's_sign": {"agree": 2, "disagree": 0}, "on_each_pair's_order": {"agree": 1, "disagree": 0}}, "PBE0-D3(BJ) against ωB97M-V": {"on_each_member's_sign": {"agree": 2, "disagree": 0}, "on_each_pair's_order": {"agree": 1, "disagree": 0}, "mean_difference": 0.1, "mean_absolute_difference_as_percent_of_the_mean_size": 22.7, "mean_absolute_difference_in_changes_between_members_as_percent_of_their_mean_size": 22.7}, "r²SCAN-D4 against ωB97M-V": {"on_each_member's_sign": {"agree": 2, "disagree": 0}, "on_each_pair's_order": {"agree": 1, "disagree": 0}, "mean_difference": -1.45, "mean_absolute_difference_as_percent_of_the_mean_size": 65.9, "mean_absolute_difference_in_changes_between_members_as_percent_of_their_mean_size": 25.0}}}, {"quantity": "log₁₀ K of exchange, with no outer waters", "methods_and_checks": ["Single points in def2-TZVPD and SMD water, with any CCSD(T) in a local approximation (DLPNO) and near its basis limit, on B3LYP-D4's structures and vibrations of the lowest forms that a learned potential proposed, at 25 °C. Each species' form was chosen by ωB97M-V, allowing for outer waters, and so needn't be its lowest without them, or in another method. We found too few measured constants of this sort to check it. As a rough guide, this is the check of our binding constants. Against 553 binding constants that were measured, or follow from measured constants, ωB97M-V's values with no outer waters were 9.3 powers of ten off on average (185% of their mean size), with a mean error of +9.3."], "members": [{"member": "Nb", "note": "[NbO(H₂PO₄)(OH)₂(H₂O)₂] + H₃PO₄ ⇌ [NbO(H₂PO₄)₂(OH)(H₂O)₂] + H₂O.", "ωB97M-V": 6.1, "PBE0-D3(BJ)": 6.9, "r²SCAN-D4": 6.4, "LC-ωPBE-D3(BJ)": 7.3}, {"member": "Ta", "note": "[Ta(HPO₄)(OH)₃(H₂O)₂] + H₃PO₄ ⇌ [Ta(H₂PO₄)₂(OH)₃(H₂O)] + H₂O.", "ωB97M-V": 8.5, "PBE0-D3(BJ)": 9.1, "r²SCAN-D4": 8.2, "LC-ωPBE-D3(BJ)": 9.4}], "agreement": {"margin": 0.5, "all methods": {"on_each_member's_sign": {"agree": 2, "disagree": 0}, "on_each_pair's_order": {"agree": 1, "disagree": 0}}, "PBE0-D3(BJ) against ωB97M-V": {"on_each_member's_sign": {"agree": 2, "disagree": 0}, "on_each_pair's_order": {"agree": 1, "disagree": 0}, "mean_difference": 0.7, "mean_absolute_difference_as_percent_of_the_mean_size": 9.6, "mean_absolute_difference_in_changes_between_members_as_percent_of_their_mean_size": 8.3}, "r²SCAN-D4 against ωB97M-V": {"on_each_member's_sign": {"agree": 2, "disagree": 0}, "on_each_pair's_order": {"agree": 1, "disagree": 0}, "mean_difference": 0.0, "mean_absolute_difference_as_percent_of_the_mean_size": 4.1, "mean_absolute_difference_in_changes_between_members_as_percent_of_their_mean_size": 25.0}, "LC-ωPBE-D3(BJ) against ωB97M-V": {"on_each_member's_sign": {"agree": 2, "disagree": 0}, "on_each_pair's_order": {"agree": 1, "disagree": 0}, "mean_difference": 1.05, "mean_absolute_difference_as_percent_of_the_mean_size": 14.4, "mean_absolute_difference_in_changes_between_members_as_percent_of_their_mean_size": 12.5}}}, {"quantity": "the product's shortest bond from the centre to that ligand, in Å", "methods_and_checks": ["B3LYP-D4 in C-PCM water, with no outer waters. Each species' form was chosen by ωB97M-V, allowing for outer waters, and so needn't be its lowest without them, or in another method."], "members": [{"member": "Nb", "note": "In [NbO(H₂PO₄)₂(OH)(H₂O)₂].", "B3LYP-D4": 2.002}, {"member": "Ta", "note": "In [Ta(H₂PO₄)₂(OH)₃(H₂O)].", "B3LYP-D4": 2.033}]}]}